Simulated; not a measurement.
{"formula": "CdZn4Te4S", "space_group": "Imm2", "property": "point defect", "of": {"defect": "interstitial H"}, "method": {"name": "r²SCAN+rVV10 supercell at one k-point, searched from several starting structures in PBEsol, corrected for its size, and set against HSE06's band edges", "program": "VASP 6.6.1, with our DFT code for the band edges and the permittivity, and pydefect 0.10.1 for the correction", "known_error": "Hydrogen's levels were 0.07 eV from measured ones on average in eight semiconductors; formation energies were 0.5 eV off for Schottky and Frenkel pairs, nearly all in halides, and a like calculation of neutral oxygen vacancies was 0.8 eV off."}, "notes": ["Charges from +1 to −1 were calculated, in a supercell of 50 atoms whose images lie 10.5 Å apart. There, at one mean-value k-point, away from Γ, VASP relaxed eleven defect structures with PBEsol, and then, with r²SCAN+rVV10, the best at each charge that the defect held. A relaxation stops, often at its first step in the second functional, once it is predicted to gain under 4 meV more in the first or 8 meV in the second, and that gain is counted. One that runs out of steps may have up to 50 meV left. The size correction (after Kumagai and Oba) uses a static permittivity of 10.2 to 10.3 by axis.", "H₂ is taken as no richer than at 1000 K and 1 bar, and all else is at 0 K. Steam and hydrogen's other gaseous compounds are counted only as solids at 0 K, so in a crystal that hydrogen reduces easily the true formation energy is higher.", "Only its likeliest places were calculated, so a lower one may have been missed. Only the nearest neighbours are listed, so longer bonds may be left out.", "The remaining notes are on the crystal's structure and ground state.", "The gap in r²SCAN+rVV10 is typically 20 to 30% too narrow, by our tests.", "With spin–orbit coupling a gap in r²SCAN+rVV10 is usually too narrow, so it needn't be nearer the real one than the gap without."], "structure": {"cell": {"a": 4.276, "b": 21.19, "c": 6.039}, "sites": [["Cd", "2a", 0, 0, 0], ["Zn", "4d", 0, 0.2031, 0.0543], ["Zn", "4d", 0, 0.4078, 0.0528], ["Te", "4d", 0, 0.1009, 0.3018], ["Te", "4d", 0, 0.3045, 0.3023], ["S", "2b", 0, 0.5, 0.2638]], "relaxed_in": "r²SCAN+rVV10", "starting_structure": "a calculated one, made by putting other elements into a structure from the Materials Project or the Crystallography Open Database and relaxing it with the learned potential PET-OMat"}, "values": {"host_band_gap_eV": 2.01, "stable_charges": [1, -1], "transition_levels": [{"charges": "+1/-1", "above_valence_band_eV": 1.06, "below_conduction_band_eV": 0.95}], "formation_energy_with_fermi_level_at_valence_band_top_eV": {"+1": 1.03, "-1": 3.16}, "formation_energy_with_fermi_level_in_mid_gap_eV": 2.04, "growth_for_these_energies": {"favours_the_defect": "most", "chemical_potentials_from_elements_at_0_K_eV": {"H": -0.71}, "in_equilibrium_with": ["H₂ gas at 1000 K and 1 bar"]}}, "ground_state": {"method": "r²SCAN+rVV10", "program": "our DFT code", "energy_above_hull_meV_per_atom": 28, "magnetic_order": "none"}, "notes_on_the_results": {"notes": ["Aligned by the mean electrostatic potential, HSE06's valence-band top lies 0.26 eV below r²SCAN+rVV10's, and its conduction-band bottom 0.22 eV above r²SCAN+rVV10's, whose gap is 1.53 eV with the supercell's settings. These values leave out spin–orbit coupling, which narrows the ground state's gap by 0.20 eV. Unless it is said below, a deep level stays put while those edges move, so its depth changes by that edge's shift.", "The level (+1/−1) takes more than one electron at once (negative U), and there the charge 0 lies 0.50 eV higher with its electron self-trapped (and its self-interaction taken out).", "At a charge of +1, it has 1 S at 1.37 Å, and one Cd atom has moved 0.9 Å away from it. At a charge of −1, it has 1 Zn at 1.67 Å and 1 Cd at 1.95 Å, and one Zn atom has moved 0.8 Å towards it.", "The following capture's numbers are only for information, and aren't settled, since one of its two states is never stable. At a charge of 0 the defect can capture a hole from the valence-band top, which frees 1.56 eV. The atoms then move, by 6.4 amu^½ Å in mass-weighted distance, and give 0.87 eV to phonons, so the emission peaks at 0.69 eV. Of that relaxation, 0.07 eV is the correction for the cell's size, mostly for the ions' polarisation beyond it. The motion and its forces are only those within the cell. By the forces that set off that motion, the phonons' mean energy is 144 meV, and so the Huang–Rhys factor is 6.0. That makes the band 0.83 eV wide at half its height in the cold, and 0.84 eV at 300 K. The two states' parabolas cross 0.14 eV up, which is the classical barrier to capture without light. Any error in HSE06's gap passes into these energies. This capture is at the level (+1/0), 1.56 eV above the valence-band top and 0.45 eV below the conduction-band bottom. That isn't among the levels above, since the state at a charge of 0 misses being stable by 0.50 eV where it comes nearest. In that state the electron traps itself. 31% of its orbital is on one S, with 24% on one Cd, 10% on one H and 13% in all on two Te, up to 5.0 Å away. The S's bond to H, of 1.37 Å, lengthens by 0.21 Å, its 2 bonds to Zn, of 2.41 Å, shorten by 0.07 Å, and its bond to Cd, of 2.65 Å, shortens by 0.09 Å. The S moves 0.20 Å relative to those neighbours.", "With the Fermi level at the valence-band top, the formation energy is 2.59 eV at a charge of 0. By these runs that charge is never stable."]}, "run_times": {"this_property": ["Our DFT code, r²SCAN single point (10 atoms, 36 k-points): 5 s on 4 vCPUs (AMD EPYC 9R45).", "Our DFT code, r²SCAN single point (10 atoms, 200 k-points): 8 s on 16 vCPUs (Intel Xeon).", "Our DFT code, r²SCAN single point with band energies, 3 runs (10 atoms): from 15 s (36 k-points, bands at 4 k-points) to 32 s (36 k-points, bands at 60 k-points) on 4 vCPUs (Intel Xeon), summing to 68 s.", "Our DFT code, HSE06 single point with band energies (10 atoms, 48 k-points, bands at 1 k-point): 57 s on 16 vCPUs (AMD EPYC).", "Our DFT code, r²SCAN DFPT Γ-point phonons, permittivity and Born charges with their ground state (10 atoms, 64 k-points, 432-point k-mesh for the density and further k-points of its own for the field's response): 7 s on one H100 GPU.", "pydefect, finite-size charge corrections, 17 runs: 2 to 3 s each on 4 vCPUs, summing to 44 s.", "Its runs, timed or not, include those on the perfect crystal, and any on an element, but not those behind its hull of competing phases."]}}